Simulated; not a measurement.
{"material": "P6₃/mmc Nd(0001) on Fm-3m YH₂(111)", "family": "joints between two conductors", "design": {"substrate": "YH2", "film": "Nd", "fit": 1}, "method": "One abrupt interface between two stoichiometric slabs in vacuum, at 0 K, with the film strained to the substrate. Indices are on the axes of each space group's standard setting. Each crystal was relaxed beforehand in r²SCAN+rVV10 in VASP. The learned potential PET-MAD ranked its faces and endings, and with D3 chose the arrangement, and but for magnetic metals and some other magnets set the film's thinning and inner displacements and each slab's far face, which DFT holds as they are. r²SCAN+rVV10 in our DFT code (PAW, 480 eV, dipole correction) relaxed up to 6 Å on each side of the interface, and the same atoms of each slab alone, for up to three pairs of endings. The values are those of the pair with the highest work of separation less the cost of its two cuts, which is the potential's less what the bare slabs gain in DFT.", "check_against_measurements": {"summary": "The works were compared with published values for 30 pairs. The 6 pairs of solid elements, whose values rest on estimated surface energies, were 0.27 J/m² off (root mean square), but the 24 of a metal on a carbide, nitride or boride, mostly measured as liquid drops and then raised by 28% (the median by which the solid metals' calculated surface energies exceed their liquids' measured surface tensions), were 1.3 J/m² too high on average, and their differences hardly beat predicting none (1.15 against 1.26 J/m²). The work functions of 41 faces, nearly all of elements, were 0.31 eV off, and 0.11 eV too low on average. Works between other compounds, and the distance, are unchecked. About a fifth of the library was added after this comparison: most of its magnets, ordered alloys and semimetals, every crystal of over 24 atoms, and those with Pr, Nd or a noble gas.", "properties": {"work of separation": {"bar": "missed, with an error in a change of 1.18 J/m², against a bar of 0.45 and 1.44 for predicting no change", "least_change_taken_as_resolved": "1.45 J/m²"}, "contact potential": {"bar": "missed, with an error in a change of 0.41 eV, against a bar of 0.30 and 0.82 for predicting no change", "least_change_taken_as_resolved": "0.45 eV"}}}, "warnings": ["The 4f electrons of Nd are held in the core, as for a trivalent atom, by pslibrary's PAW files with an added f projector that was set by agreement with VASP.", "Nothing tests how far the two crystals would react in time, or whether this interface could be grown. Other faces, endings or oxygen contents can give very different values."], "substrate": {"formula": "YH2", "space_group": "Fm-3m", "lattice_lengths_A": [5.192, 5.192, 5.192], "face": "(111)", "cells_in_the_ending": 1, "outer_planes_before_relaxing": "H, Y at 0.7 Å, H at 1.5 Å, H at 3.0 Å", "on_the_relaxed_bare_face": "each element's outermost atom lies at a depth of 0.0 Å for H and 0.9 Å for Y", "bare_work_function_eV": 2.91}, "film": {"formula": "Nd", "space_group": "P6_3/mmc", "lattice_lengths_A": [3.691, 3.691, 11.843], "face": "(0001)", "cells_in_the_ending": 1, "outer_planes_before_relaxing": "Nd, Nd at 3.0 Å", "note": "The lattice lengths are the unstrained crystal's, and the bare levels the strained film's.", "bare_work_function_eV": 3.38}, "fit": "1 cell of Nd(0001) on 1 of YH₂(111), with [2-1-10] along [10-1], in 11.7 Å² and 16 atoms; the film is strained by −0.5% and −0.5% in the plane and +0.5% along its normal", "values": {"work_of_separation_J_per_m2": 1.79, "shortest_distance_across_A": 2.35, "contact_potential_eV": 0.47}, "standard_errors": {}, "definitions": {"work_of_separation_J_per_m2": "The energy to part the interface into two relaxed slabs, with the film still strained.", "shortest_distance_across_A": "The shortest distance between an atom of the substrate and one of the film.", "contact_potential_eV": "The film's work function less the substrate's, on the bare faces that join."}, "search": ["the learned potential PET-MAD, with D3's dispersion, relaxed 32 placings, and has a work of separation of 1.82 J/m² for this one", "YH₂ ends, before relaxing and in one cell of its face, in H, Y at 0.7 Å, H at 1.5 Å, H at 3.0 Å", "Nd ends, before relaxing and in one cell of its face, in Nd, Nd at 3.0 Å", "the potential has no spin, and was given La in place of Nd"], "other_endings": [], "bonding": "shortest distance across 2.35 Å (Nd–H, the film's atom first); contacts within 1.17 times their covalent radii and 0.7 Å of both atoms' shortest: Nd–H 8.6 per nm² at 2.35 Å", "structure": {"cell_A": [[3.671, 0.0, 0.0], [-1.836, 3.179, 0.0], [0.0, 0.0, 35.84]], "symbols": "H Y H H Y H H Y H H Y H Nd Nd Nd Nd", "substrate_atoms": 12, "positions_from_the_learned_potential_A": [[-0.01, 2.12, 7.09], [1.83, 3.17, 8.02], [1.82, 1.06, 8.7], [1.83, 3.18, 10.21], [1.83, 1.06, 10.98], [-0.01, 2.12, 11.73], [1.83, 1.06, 13.23], [-0.0, 2.12, 13.97], [3.67, 0.0, 14.75], [0.0, 2.12, 16.21], [-1.83, 3.18, 16.97], [1.84, 1.06, 17.7], [-0.07, 3.11, 28.75], [-0.07, 0.99, 25.91], [0.83, 2.67, 22.84], [1.82, 1.03, 20.16]], "relaxed_positions_A": [[-0.01, 2.12, 7.09], [1.83, 3.17, 8.02], [1.82, 1.06, 8.7], [1.83, 3.18, 10.21], [1.83, 1.06, 10.98], [-0.01, 2.12, 11.73], [1.84, 1.06, 13.23], [0.0, 2.12, 13.96], [3.67, -0.0, 14.74], [0.01, 2.11, 16.2], [-1.82, 3.17, 16.99], [1.85, 1.05, 17.66], [-1.75, 3.25, 28.97], [-1.74, 1.13, 26.12], [-0.03, 2.18, 23.11], [1.87, 1.06, 20.01]], "largest_force_eV_per_A": 0.045}, "run_times": ["structure search with the learned potential PET-MAD and D3 (16 atoms): 83 s on 16 vCPUs (AMD EPYC).", "r²SCAN+rVV10 relaxation of a slab in our DFT code, 3 runs (12 to 16 atoms): 27 to 129 s each on 16 vCPUs (AMD EPYC).", "r²SCAN+rVV10 single point of a slab in our DFT code, 2 runs (12 to 16 atoms): 10 to 13 s each on 16 vCPUs (AMD EPYC, Intel Xeon).", "r²SCAN+rVV10 relaxation of a slab in our DFT code (4 atoms): 33 s on 16 vCPUs (AMD EPYC).", "r²SCAN+rVV10 single point of a slab in our DFT code (4 atoms): 17 s on 16 vCPUs (AMD EPYC)."]}